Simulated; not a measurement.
{"step": "H2O* → OH* + H*", "covered_by": "PhEt*, 2 in the cell, or 1.2 a nm²", "abbreviations": {"PhEt": "ethylbenzene, C8H10"}, "face": "Mo(321)", "about": "Part of a network of reactions for the thermal atomic layer deposition of Mo on itself. The slab was cut from the crystal at rev-vdW-DF2's lattice (a = 3.149 Å), and is 8.2 Å thick, with its lowest 45% of atoms held. It has narrow (110) terraces, between close-packed steps. In rev-vdW-DF2's tests of this slab with Cl, CO and an adatom, a finer k-mesh than the energies' moved an energy of adsorption by up to 0.02 eV (0.9%), a wider cell (where the site was the same) by 0.010 eV (0.5%), and more held layers by 0.007 eV (0.4%), where the percentages are of those energies' mean size.", "method": "Plane-wave PAW DFT in our DFT code. rev-vdW-DF2 made the structures and vibrations, from starts that learned potentials proposed, and r²SCAN+rVV10, optB88-vdW and RPBE are single points on those structures. optB88-vdW is close kin to rev-vdW-DF2, so their agreement shows little. RPBE has no dispersion, so it binds large fragments too weakly, to the slab and to each other. A star marks what is adsorbed. Energies are electronic, with no zero-point energy unless they say so. PET-MAD ran with D3 dispersion. The slab is Mo99, with its lowest 45 atoms held, in a cell of 1.67 nm² by 27.5 Å, with a dipole correction. Its k-mesh is 2×2 shifted for structures and 2×2 shifted for energies, which are extrapolated from a Gaussian smearing of 0.2 eV. Each energy had a search for lower electronic states. rev-vdW-DF2's also tested for a magnet, and the other methods have spin only where it found one. In a bond or a structure the slab's atoms are marked (s) and the layer's (l), and z is from the slab's highest atom under the layer alone. Atoms count as bonded within 1.22 times the sum of their covalent radii plus 0.1 Å, and hollows of different stacking aren't told apart. Wavenumbers are with the slab held still, so by the reduced mass the stretch of a bond to one of its atoms is too low, by up to about half where that atom is much the lighter. The layer is held still too, so the stretch of a heavy atom's bond to one of its light atoms can be several times too low. The layer's copies are spectators, and whatever the equation names is added to them. Every structure has that same count, which stay whole on the slab but are arranged anew, and its energy is taken against the layer alone, as its own search arranged it, which needn't be the lowest way. What is added can squeeze the spectators into the rest of a small cell, which can cost more than on a wide face at this coverage. Only a metal atom that is added, bare or in a complex, may bond to spectators, and not if one of its ligands is their like. Any other bond to one counts as another species, and so as another step. Whether such a layer would form, or last at a process's temperature, isn't tested here. Each reactant and product is at its lowest found, in a cell of its own with the whole layer.", "the_layer_alone_in_rev-vdW-DF2": {"copies_by_their_bonds": {"C to 1 Mo (×2); C to 2 Mo (×4)": 1, "C to 1 Mo (×3); C to 2 Mo (×4); H to 1 Mo": 1}}, "search": "The learned potential PET-MAD began 18 scans and 40 guesses with the bonds half made, tried tops in 64 further arrangements of the spectators, and refined the lowest. DFT tried 3 of its lowest paths, and a lower one may exist. Moves between sites, of the spectators too, are taken to be faster than the step.", "known_errors": ["Against 15 barriers of small molecules on Ru, Rh, Ir and NiAl, derived from measurements (three are those of functionals that match molecular beams, one of them RPBE), the mean absolute error was 0.41 eV (46% of the mean size) in rev-vdW-DF2, 0.50 (55%) in r²SCAN+rVV10, 0.35 (39%) in optB88-vdW and 0.16 (18%) in RPBE. On average rev-vdW-DF2 put the 7 from the gas 0.56 eV (77%) too low, the 5 splittings on the surface 0.29 eV (31%) too low and the 3 recombinations 0.28 eV (22%) too high. In rev-vdW-DF2, 29 differences between them of over 0.2 eV (0.87 on average) were 58% off, and 86% had the right sign. So rev-vdW-DF2 missed our pass mark (0.2 eV and 25%, with differences under 50% off and 85% right in sign). RPBE met it. Trends between faces are barely tested. No measured case had a halogen, a precursor or a large ligand, or was on Mo or a silicide.", "That check is of clean faces. Among spectators only two values were checked, water's binding among O on Ru and CO's barrier to burning among O on Rh (with 0.44 of a layer, against the measured 0.5), and the mean absolute error was 0.18 eV (20% of the mean size) in rev-vdW-DF2, 0.33 (37%) in r²SCAN+rVV10, 0.18 (21%) in optB88-vdW and 0.27 (30%) in RPBE. These are too few for a pass.", "A lower arrangement may exist. A fragment that is no step's reactant has seldom had such a start.", "Of 161 random states and tops on covered faces, a search twice as long from another seed found one lower by over 0.1 eV for 29 (18%), by 1.12 eV at most, and only a higher one for 25. It found one for 1 of the 2 that had none.", "In 14 random cases with no spin in the narrower cells, VASP's r²SCAN+rVV10 gave the saddles' heights over their two ends within 0.008 eV of this program's on average (1.0% of their mean size), and 0.04 eV at worst."], "outcome": "The top is a saddle that was converged on DFT's forces, with a negative curvature along its mode. DFT relaxations from its two sides gave the structures before and after it. Those could stop at 0.05 eV/Å, so either may be a shelf and no true minimum.", "top_above_the_reactants_eV": {"covered": {"rev-vdW-DF2": 0.43, "r²SCAN+rVV10": 0.44, "optB88-vdW": 0.44, "RPBE": 0.66, "range": "0.23 eV, 47% of their mean size (0.01 eV without RPBE)"}, "clean": {"rev-vdW-DF2": 0.36, "r²SCAN+rVV10": 0.39, "optB88-vdW": 0.38, "RPBE": 0.54}}, "top_above_the_free_molecule_eV": {"covered": {"rev-vdW-DF2": -0.4, "r²SCAN+rVV10": -0.49, "optB88-vdW": -0.41, "RPBE": 0.3, "range": "0.79 eV, 198% of their mean size (0.09 eV without RPBE)", "signs": "differ, but only by RPBE's"}, "clean": {"rev-vdW-DF2": -0.49, "r²SCAN+rVV10": -0.58, "optB88-vdW": -0.47, "RPBE": 0.07}}, "top_above_the_products_eV": {"covered": {"rev-vdW-DF2": 2.17, "r²SCAN+rVV10": 2.39, "optB88-vdW": 2.21, "RPBE": 2.35, "range": "0.22 eV, 10% of their mean size (0.22 eV without RPBE)"}, "clean": {"rev-vdW-DF2": 2.08, "r²SCAN+rVV10": 2.3, "optB88-vdW": 2.15, "RPBE": 2.2}}, "reaction_energy_eV": {"covered": {"rev-vdW-DF2": -1.74, "r²SCAN+rVV10": -1.95, "optB88-vdW": -1.77, "RPBE": -1.68, "range": "0.27 eV, 15% of their mean size (0.21 eV without RPBE)", "signs": "agree"}, "clean": {"rev-vdW-DF2": -1.72, "r²SCAN+rVV10": -1.91, "optB88-vdW": -1.76, "RPBE": -1.67}}, "rise_of_the_top_from_the_clean_face_eV": {"rev-vdW-DF2": 0.09, "r²SCAN+rVV10": 0.09, "optB88-vdW": 0.06, "RPBE": 0.24, "range": "0.18 eV, 150% of their mean size (0.03 eV without RPBE)", "signs": "agree"}, "rates": {"about": "By transition-state theory, at kT/h over the highest in free energy of the top and the two sides, with no tunnelling, diffusion or count of equivalent paths. Where two fragments meet, a constant is per site, and is to be multiplied by both coverages. The adsorbate's atoms vibrate harmonically on a rigid slab, with imaginary modes and those under 50 cm⁻¹ raised to that, which understates the entropy of what is loosely bound. They leave out the layer's own vibrations and the entropy of its arrangements.", "°C": [200, 300, 400], "forward": {"rev-vdW-DF2_zero_point_change_to_the_top_eV": -0.2, "rev-vdW-DF2_prefactor_over_the_top_at_300_°C_per_s": "4.4e+12", "log10_rate_constant_per_s": {"rev-vdW-DF2": [10.1, 10.6, 11.0], "r²SCAN+rVV10": [10.1, 10.6, 10.9], "optB88-vdW": [10.0, 10.5, 10.9], "RPBE": [7.6, 8.6, 9.2], "range": [2.5, 2.0, 1.8], "range_without_RPBE": [0.1, 0.1, 0.1]}}, "backward": {"rev-vdW-DF2_zero_point_change_to_the_top_eV": -0.09, "rev-vdW-DF2_prefactor_over_the_top_at_300_°C_per_s": "1.2e+13", "log10_rate_constant_per_s": {"rev-vdW-DF2": [-9.2, -5.2, -2.4], "r²SCAN+rVV10": [-11.5, -7.1, -4.1], "optB88-vdW": [-9.6, -5.6, -2.8], "RPBE": [-11.1, -6.8, -3.8], "range": [2.3, 1.9, 1.7], "range_without_RPBE": [2.3, 1.9, 1.7]}}, "from_the_gas": {"about": "Of an ideal gas that is trapped at every collision, and then either leaves or takes this step, on 15 sites a nm². It assumes a free way to where the path begins, which may be a ready hole in the layer, so the real chance may be orders of magnitude lower.", "collisions_per_site_and_s_at_10_Pa": [19000.0, 17000.0, 16000.0], "log10_chance_per_collision_if_the_way_in_is_free": {"rev-vdW-DF2": [0.0, 0.0, 0.0], "r²SCAN+rVV10": [0.0, 0.0, 0.0], "optB88-vdW": [0.0, 0.0, 0.0], "RPBE": [-4.8, -4.4, -4.0], "range": [4.8, 4.4, 4.0], "range_without_RPBE": [0.0, 0.0, 0.0]}}}, "in_rev-vdW-DF2": {"apart": {"H2O*": "O to 1 Mo", "H*": "H to 2 Mo", "OH*": "O to 2 Mo"}, "along_the_path": {"before": {"eV_against_the_top_on_the_structures_mesh": -0.23, "parting_O1–H2_Å": 1.0, "bonded": "O to 1 Mo"}, "top": {"eV_against_the_top_on_the_structures_mesh": 0.0, "parting_O1–H2_Å": 1.26, "bonded": "O to 2 Mo"}, "after": {"eV_against_the_top_on_the_structures_mesh": -2.08, "parting_O1–H2_Å": 3.42, "bonded": "O to 2 Mo; H to 3 Mo"}}, "at_the_top": {"bonds_to_the_slab_Å": {"O1–Mo(s)": [2.3, 2.3]}, "own_bonds_Å": {"O1–H3": 0.98}, "bader_charge_e": -0.42, "bader_charges_e": {"O1": -1.17, "H2": 0.2, "H3": 0.54}, "work_function_eV": {"the_layer_alone": 3.6, "with_it": 3.61}, "wavenumbers_cm-1": "1379i 147 175 345 494 564 631 1114 3468", "to_the_nearest_spectators_Å": ["H2–H(l) 2.93", "O1–H(l) 2.98"], "structure_Å": "O1 0.00 0.00 1.24; H2 -0.66 0.82 0.54; H3 -0.13 0.06 2.21; Mo(s) -0.56 -1.82 -0.06; Mo(s) 1.85 -0.33 -0.08; H(l) -3.11 0.88 2.14; H(l) 1.19 2.72 1.54"}}, "notes": ["Some of the clean face's values are from a cell of another width."], "doubts": ["The barrier to getting through the layer from the gas has no estimate here, and may be what limits this step."], "run_times": ["a search for a fragment's layers with the learned potential PET-MAD (225 atoms): 5,498 s on 16 vCPUs (AMD EPYC).", "anneals by molecular dynamics, and relaxations with a learned potential, and not DFT (135 atoms): 91 s on one shared H100.", "relaxations with a learned potential, and not DFT (135 atoms): 1 s on one shared H100.", "rev-vdW-DF2 relaxation of a slab in our DFT code, 5 runs (135 atoms): 321 to 758 s each on 16 vCPUs (AMD EPYC, Intel Xeon).", "rev-vdW-DF2 single point on a slab in our DFT code, with a search for lower electronic states, 3 runs (135 to 138 atoms): 79 to 1,070 s each on 16 vCPUs (AMD EPYC, Intel Xeon).", "a search for a fragment's poses with the learned potential PET-MAD (102 atoms): 138 s on 16 vCPUs (AMD EPYC).", "a search for a step's saddles with the learned potential PET-MAD, 2 runs (102 to 138 atoms): 1,411 to 2,645 s each on 16 vCPUs (Intel Xeon).", "a search for a fragment's poses among spectators with the learned potential PET-MAD (138 atoms): 670 s on 16 vCPUs (Intel Xeon).", "rev-vdW-DF2 search for a saddle and its ends in our DFT code, with the learned potential PET-MAD choosing the steps (138 atoms): 2,502 s on 16 vCPUs (AMD EPYC).", "r²SCAN+rVV10 single point on a slab in our DFT code, with a search for lower electronic states, 2 runs (135 to 138 atoms): 502 to 522 s each on 16 vCPUs (AMD EPYC, Intel Xeon).", "optB88-vdW single point on a slab in our DFT code, with a search for lower electronic states, 2 runs (135 to 138 atoms): 86 to 212 s each on 16 vCPUs (AMD EPYC, Intel Xeon).", "RPBE single point on a slab in our DFT code, with a search for lower electronic states, 2 runs (135 to 138 atoms): 60 to 108 s each on 16 vCPUs (AMD EPYC, Intel Xeon).", "rev-vdW-DF2 force constants of an adsorbate by finite differences in our DFT code (138 atoms): 1,646 s on 16 vCPUs (Intel Xeon)."]}